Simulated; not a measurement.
{"formula": "LaPtBi", "space_group": "F-43m", "property": "band gap", "method": {"name": "HSE06, without phonons or spin–orbit coupling, but for the values that name the coupling", "program": "dft", "known_error": "In our tests HSE06 closed several narrow gaps, of up to 0.3 eV, and an optical one of 0.75 eV. A zero can also be false where the real crystal has a lower symmetry."}, "caution": "The crystal's structure or ground state is in some doubt; see the notes after the results.", "structure": {"cell": {"a": 6.903}, "sites": [["La", "4a", 0, 0, 0], ["Pt", "4c", 0.25, 0.25, 0.25], ["Bi", "4b", 0.5, 0.5, 0.5]], "relaxed_in": "r²SCAN+rVV10", "starting_structure": "a calculated one from the Materials Project"}, "values": {"band_gap_eV": 0.0, "band_gap_with_spin_orbit_eV": 0.0}, "ground_state": {"method": "r²SCAN+rVV10", "program": "dft", "energy_above_hull_meV_per_atom": 0, "band_gap_eV": 0.0, "band_gap_with_spin_orbit_eV": 0.0, "magnetic_order": "none"}, "notes_on_the_results": {"notes": ["The bands touch, cross or nearly do, so any gap is under 0.05 eV.", "The band edges aren't followed once the gap has closed, so how far the bands overlap or have crossed is unknown.", "When HSE06 is made self-consistent with spin–orbit coupling, any gap is still under 0.05 eV.", "The remaining notes are on the crystal's structure and ground state.", "The ground state's bands, in r²SCAN+rVV10, touch or overlap only slightly, and that functional can close a real gap."]}, "run_times": {"this_property": ["HSE06 single point (3 atoms, 6×6×6 k-mesh): 11 s on 16 vCPUs (AMD EPYC).", "HSE06+SOC single point (3 atoms, 6×6×6 k-mesh): 43 s on 16 vCPUs (AMD EPYC).", "Together these used 14 vCPU-minutes."]}}